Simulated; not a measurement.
{"series": "Re in the voids of amorphous alloys that are about half Co", "what_changes": "the other metal", "about": "These values are gathered from the members' own records, and the series may have further members that aren't given here. A pair of members is compared in the methods that have both. The methods disagree on it if two put it in opposite orders, each by more than any stated margin, and it's otherwise too close to tell if one is within that margin. Signs are counted likewise. A percentage is null where the mean size is within the margin. Agreement between methods doesn't show that they're right.", "quantities": [{"quantity": "the mean solution energy of an extra atom that was put into a void, against its element, in eV", "methods_and_checks": ["Plane-wave PAW DFT, on paths that a learned potential proposed, in cells of 100 to 120 atoms that learned potentials quenched. The other methods are single points on them, and PBEsol's and RPBE's are scaled to their own volumes. This missed its check. In 16 scored cases in glasses of metals alone, the main method's mean barrier was on average 48% from the measured activation energy of diffusion (Hahn et al., 1987; Dörner and Mehrer, 1991; Sharma et al., 1994; Faupel et al., 2003; Rigoni et al., 2024), and too low in all, where our mark was 20%. So these single hops' barriers and rates shouldn't be taken for those of long-range diffusion. Changes between guests in one glass were off by a mean of 0.18 eV, or 65% of their measured size, and 8 of the 8 over 0.3 eV had the right sign. Ag's mean barrier in CuZr was 32% over a doubtful measurement that we had set aside beforehand. No solution energy was checked. Sites differ, so in nitrides and carbides a case's mean solution energy has a standard error of about 0.24 eV (34% of its typical size), and its mean barrier one of 0.23 eV (18%). In other hosts those are 0.16 eV (26%) and 0.18 eV (16%)."], "members": [{"member": "amorphous Co₅₀Ti₅₀"}, {"member": "amorphous Co₅₀Zr₅₀"}, {"member": "amorphous Co₅₀Ta₅₀"}, {"member": "amorphous Co₅₅W₄₅"}]}, {"quantity": "the mean barrier of the lowest single hop that was found from where it came to rest, in eV", "methods_and_checks": ["Plane-wave PAW DFT, on paths that a learned potential proposed, in cells of 100 to 120 atoms that learned potentials quenched. The other methods are single points on them, and PBEsol's and RPBE's are scaled to their own volumes. This missed its check. In 16 scored cases in glasses of metals alone, the main method's mean barrier was on average 48% from the measured activation energy of diffusion (Hahn et al., 1987; Dörner and Mehrer, 1991; Sharma et al., 1994; Faupel et al., 2003; Rigoni et al., 2024), and too low in all, where our mark was 20%. So these single hops' barriers and rates shouldn't be taken for those of long-range diffusion. Changes between guests in one glass were off by a mean of 0.18 eV, or 65% of their measured size, and 8 of the 8 over 0.3 eV had the right sign. Ag's mean barrier in CuZr was 32% over a doubtful measurement that we had set aside beforehand. No solution energy was checked. Sites differ, so in nitrides and carbides a case's mean solution energy has a standard error of about 0.24 eV (34% of its typical size), and its mean barrier one of 0.23 eV (18%). In other hosts those are 0.16 eV (26%) and 0.18 eV (16%)."]}, {"quantity": "the mean energy at that hop's top, against the guest's element, in eV", "methods_and_checks": ["Plane-wave PAW DFT, on paths that a learned potential proposed, in cells of 100 to 120 atoms that learned potentials quenched. The other methods are single points on them, and PBEsol's and RPBE's are scaled to their own volumes. This missed its check. In 16 scored cases in glasses of metals alone, the main method's mean barrier was on average 48% from the measured activation energy of diffusion (Hahn et al., 1987; Dörner and Mehrer, 1991; Sharma et al., 1994; Faupel et al., 2003; Rigoni et al., 2024), and too low in all, where our mark was 20%. So these single hops' barriers and rates shouldn't be taken for those of long-range diffusion. Changes between guests in one glass were off by a mean of 0.18 eV, or 65% of their measured size, and 8 of the 8 over 0.3 eV had the right sign. Ag's mean barrier in CuZr was 32% over a doubtful measurement that we had set aside beforehand. No solution energy was checked. Sites differ, so in nitrides and carbides a case's mean solution energy has a standard error of about 0.24 eV (34% of its typical size), and its mean barrier one of 0.23 eV (18%). In other hosts those are 0.16 eV (26%) and 0.18 eV (16%)."], "members": [{"member": "amorphous Co₅₀Ti₅₀"}, {"member": "amorphous Co₅₀Zr₅₀"}, {"member": "amorphous Co₅₀Ta₅₀"}, {"member": "amorphous Co₅₅W₄₅"}]}]}